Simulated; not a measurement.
{"formula": "Ag2SnGeS4", "space_group": "Pmn2_1", "property": "phonon spectrum", "method": {"name": "harmonic phonons by finite displacements in r²SCAN", "program": "The DFT code for the forces and phonopy 4.13 for the interpolation, with our own scripts for the force constants and sums", "known_error": "In our tests of r²SCAN on insulators without moments, the highest optical frequency at Γ, without any longitudinal shift, was typically 1.3% from the measured one (91 crystals) and the entropy at 298 K 1.2% (62), with nine in ten within about 6 and 4%, but one soft polar mode was 30% too low."}, "notes": ["The force constants are from frozen waves at 8 distinct wavevectors, on a superlattice that is at least 12 Å across.", "The LO–TO splitting is from Born charges and ε∞ found by perturbation theory with r²SCAN.", "The optical frequencies at Γ are without the shift of the longitudinal modes.", "The sums over the modes are given whether or not the crystal survives to each temperature, and leave out anharmonicity and thermal expansion.", "An instability between the calculated wavevectors could be missed, as could a weak one to a uniform strain.", "The Debye temperature is that of a Debye spectrum with the same mean frequency, and can lie far from the usual one, which rests on the sound waves.", "The dispersion's lines are in the reciprocal axes of the conventional cell, and run from Γ up to the wave that doubles the primitive cell. A point with * is interpolated, which is least sure for the lowest branches, and can make a real mode imaginary. At ζ = 0 the longitudinal modes have their shift for that direction.", "Wavevectors q are in the reciprocal axes of the conventional cell.", "The values leave out spin–orbit coupling.", "The remaining notes are on the crystal's structure and ground state.", "r²SCAN puts Cu's and Ag's filled d levels too high, so such a compound's gap is typically 0.6 to 1.1 eV too narrow, and can close."], "structure": {"cell": {"a": 9.177, "b": 6.549, "c": 6.229}, "sites": [["Ag", "4b", 0.2464, 0.2007, 0], ["Sn", "2a", 0, 0.7357, 0.0324], ["Ge", "2a", 0, 0.3385, 0.4964], ["S", "2a", 0, 0.347, 0.1324], ["S", "2a", 0, 0.663, 0.6123], ["S", "4b", 0.2037, 0.1863, 0.5945]], "relaxed_in": "r²SCAN", "starting_structure": "a calculated one from the Alexandria database"}, "values": {"has_imaginary_modes": false, "highest_frequency_cm-1": 408, "optical_frequencies_at_gamma_cm-1": [34, 40, 44, 46, 46, 48, 51, 52, 55, 61, 63, 64, 69, 81, 88, 107, 111, 112, 114, 126, 138, 154, 171, 187, 189, 204, 205, 209, 210, 212, 217, 220, 234, 235, 244, 258, 259, 338, 344, 358, 358, 368, 372, 378, 380], "highest_longitudinal_frequency_at_gamma_cm-1": 405, "frequencies_at_zone_boundary_cm-1": {"q = (0, 1/2, 0)": [22, 24, 28, 35, 38, 41, 44, 49, 53, 53, 59, 61, 62, 63, 63, 71, 84, 84, 115, 123, 124, 128, 132, 134, 136, 158, 185, 188, 195, 203, 208, 220, 220, 223, 225, 227, 234, 244, 262, 267, 338, 343, 357, 358, 369, 374, 379, 397], "q = (1/2, 0, 0)": [29, 29, 30, 30, 41, 41, 49, 49, 56, 56, 58, 58, 69, 69, 71, 71, 85, 85, 114, 114, 130, 130, 133, 133, 164, 164, 193, 193, 205, 205, 209, 209, 216, 216, 234, 234, 235, 235, 258, 258, 341, 341, 358, 358, 365, 365, 406, 406], "q = (1/2, 1/2, 0)": [30, 30, 34, 34, 40, 40, 49, 49, 55, 55, 59, 59, 69, 69, 72, 72, 91, 91, 128, 128, 130, 130, 139, 139, 150, 150, 185, 185, 199, 199, 215, 215, 222, 222, 228, 228, 238, 238, 262, 262, 341, 341, 355, 355, 368, 368, 401, 401], "q = (0, 1/2, 1/2)": [32, 32, 38, 38, 43, 43, 44, 44, 49, 49, 60, 60, 65, 65, 73, 73, 85, 85, 125, 125, 130, 130, 140, 140, 148, 148, 184, 184, 185, 185, 211, 211, 227, 227, 235, 235, 243, 243, 266, 266, 345, 345, 356, 356, 374, 374, 381, 381], "q = (0, 0, 1/2)": [33, 33, 33, 33, 36, 36, 42, 42, 48, 48, 62, 62, 62, 62, 72, 72, 87, 87, 113, 113, 118, 118, 140, 140, 156, 156, 191, 191, 195, 195, 206, 206, 221, 221, 239, 239, 241, 241, 261, 261, 347, 347, 361, 361, 374, 374, 376, 376], "q = (1/2, 1/2, 1/2)": [35, 35, 38, 38, 44, 44, 46, 46, 48, 48, 60, 60, 67, 67, 76, 76, 95, 95, 134, 134, 138, 138, 146, 146, 147, 147, 183, 183, 187, 187, 211, 211, 230, 230, 235, 235, 239, 239, 264, 264, 346, 346, 352, 352, 368, 368, 397, 397], "q = (1/2, 0, 1/2)": [35, 35, 36, 36, 37, 37, 46, 46, 49, 49, 62, 62, 65, 65, 74, 74, 95, 95, 115, 115, 135, 135, 142, 142, 160, 160, 188, 188, 197, 197, 205, 205, 227, 227, 235, 235, 240, 240, 260, 260, 348, 348, 357, 357, 361, 361, 399, 399]}, "dispersion_cm-1": {"(ζ, 0, 0)": {"ζ = 0": [0, 0, 0, 34, 40, 45, 46, 46, 48, 51, 52, 55, 61, 63, 64, 69, 81, 89, 107, 111, 114, 126, 138, 154, 154, 172, 187, 189, 204, 205, 209, 210, 212, 220, 222, 234, 235, 244, 258, 259, 338, 343, 358, 358, 372, 378, 380, 405], "ζ = 1/4*": [15, 15, 34, 37, 40, 44, 44, 48, 50, 55, 56, 57, 64, 66, 69, 71, 79, 88, 111, 114, 117, 127, 136, 147, 158, 170, 190, 191, 205, 205, 209, 210, 213, 219, 226, 234, 234, 242, 258, 258, 339, 343, 358, 358, 368, 368, 393, 408], "ζ = 1/2": [29, 29, 30, 30, 41, 41, 49, 49, 56, 56, 58, 58, 69, 69, 71, 71, 85, 85, 114, 114, 130, 130, 133, 133, 164, 164, 193, 193, 205, 205, 209, 209, 216, 216, 234, 234, 235, 235, 258, 258, 341, 341, 358, 358, 365, 365, 406, 406]}, "(0, ζ, 0)": {"ζ = 0": [0, 0, 0, 34, 40, 44, 46, 46, 48, 51, 52, 56, 61, 63, 64, 69, 81, 91, 107, 112, 114, 116, 126, 138, 154, 171, 187, 190, 204, 205, 210, 210, 212, 217, 220, 234, 235, 244, 259, 271, 338, 344, 358, 360, 368, 372, 380, 395], "ζ = 1/4*": [13, 16, 36, 38, 40, 41, 44, 47, 50, 52, 53, 57, 61, 63, 64, 70, 79, 90, 111, 118, 120, 125, 128, 135, 146, 164, 187, 189, 198, 203, 209, 215, 216, 220, 223, 233, 234, 244, 260, 269, 338, 344, 358, 359, 368, 373, 379, 396], "ζ = 1/2": [22, 24, 28, 35, 38, 41, 44, 49, 53, 53, 59, 61, 62, 63, 63, 71, 84, 84, 115, 123, 124, 128, 132, 134, 136, 158, 185, 188, 195, 203, 208, 220, 220, 223, 225, 227, 234, 244, 262, 267, 338, 343, 357, 358, 369, 374, 379, 397]}, "(0, 0, ζ)": {"ζ = 0": [0, 0, 0, 34, 40, 44, 46, 46, 48, 51, 52, 55, 61, 63, 64, 69, 82, 89, 107, 111, 112, 114, 133, 138, 154, 171, 188, 189, 204, 205, 209, 211, 212, 217, 234, 235, 243, 244, 258, 262, 340, 343, 358, 368, 370, 378, 380, 380], "ζ = 1/4*": [17, 21, 32, 37, 43, 44, 45, 47, 48, 50, 52, 53, 60, 63, 67, 71, 79, 90, 112, 113, 114, 115, 136, 140, 153, 167, 189, 190, 198, 199, 208, 209, 217, 220, 234, 237, 243, 243, 261, 262, 342, 346, 357, 368, 370, 377, 378, 378], "ζ = 1/2": [33, 33, 33, 33, 36, 36, 42, 42, 48, 48, 62, 62, 62, 62, 72, 72, 87, 87, 113, 113, 118, 118, 140, 140, 156, 156, 191, 191, 195, 195, 206, 206, 221, 221, 239, 239, 241, 241, 261, 261, 347, 347, 361, 361, 374, 374, 376, 376]}}, "density_of_states": {"bin_width_cm-1": 25, "percent_of_modes": [1, 18, 14, 5, 4, 9, 3, 8, 8, 10, 4, 0, 0, 4, 8, 4, 1]}, "mean_frequency_cm-1": 168, "mean_frequency_by_element_cm-1": {"Ag": 65, "Sn": 88, "Ge": 203, "S": 231}, "debye_temperature_of_the_mean_frequency_K": 323, "widest_gap_cm-1": 67, "branch_groups": [{"branches": 18, "range_cm-1": [0, 95], "kinetic_energy_percent": {"Ag": 58, "Sn": 25, "S": 11}}, {"branches": 8, "range_cm-1": [107, 172], "kinetic_energy_percent": {"S": 46, "Ge": 31, "Ag": 12, "Sn": 11}}, {"branches": 12, "range_cm-1": [183, 244], "kinetic_energy_percent": {"S": 88}}, {"branches": 2, "range_cm-1": [257, 271], "kinetic_energy_percent": {"S": 85}}, {"branches": 8, "range_cm-1": [338, 408], "kinetic_energy_percent": {"S": 77, "Ge": 23}}], "zero_point_energy_meV_per_atom": 31.3, "vibrational_free_energy_meV_per_atom": {"50 K": 30, "100 K": 24, "200 K": 0, "298 K": -35, "600 K": -183, "1000 K": -438}, "vibrational_entropy_J_per_K_mol_atoms": {"50 K": 7.3, "100 K": 16.1, "200 K": 29.1, "298 K": 38.0, "600 K": 54.8, "1000 K": 67.4}, "isochoric_heat_capacity_J_per_K_mol_atoms": {"50 K": 9.5, "100 K": 15.9, "200 K": 21.4, "298 K": 23.1, "600 K": 24.5, "1000 K": 24.8}, "isochoric_specific_heat_at_298_K_J_per_g_K": 0.346, "mean_on_site_force_constant_N_per_m": {"Ag": 39, "Sn": 76, "Ge": 239, "S": 118}, "rms_displacement_along_one_axis_at_298_K_Å": {"Ag": 0.179, "Sn": 0.141, "Ge": 0.114, "S": 0.132}, "rms_displacement_along_one_axis_at_0_K_Å": {"Ag": 0.056, "Sn": 0.047, "Ge": 0.043, "S": 0.056}, "rms_displacement_by_axis_at_298_K_Å": {"Ag": {"a": 0.165, "b": 0.192, "c": 0.179}, "Sn": {"a": 0.134, "b": 0.137, "c": 0.152}, "Ge": {"a": 0.098, "b": 0.119, "c": 0.122}, "S": {"a": 0.121, "b": 0.133, "c": 0.141}}}, "ground_state": {"method": "r²SCAN", "program": "dft", "energy_above_hull_meV_per_atom": 11, "magnetic_order": "none"}, "notes_on_the_results": {"notes": ["The zone's boundary is listed only where a wave doubles the cell. The softest mode there has 48% of its kinetic energy on Ag, 23% on Sn and 20% on S, and moves the atoms mostly along a."]}, "run_times": {"this_property": ["r²SCAN single point (16 atoms, 64 k-points): 23 s on 4 vCPUs (Intel Xeon).", "r²SCAN single point, 118 runs: from 11 s (16 atoms, 64 k-points) to 52 s (32 atoms, 32 k-points) on 16 vCPUs, summing to 50 min.", "r²SCAN DFPT permittivity and Born charges with their ground state (16 atoms, 36 k-points, 567-point k-mesh for the density and further k-points of its own for the field's response): 4.0 min on 16 vCPUs (AMD EPYC).", "phonopy, phonon spectrum and thermal properties from given force constants (16 atoms): 3 s on 4 vCPUs (AMD EPYC).", "phonopy, phonon density of states from given force constants (16 atoms): 2 s on 4 vCPUs (Intel Xeon).", "phonopy, phonon dispersion from given force constants (16 atoms): 2 s on 4 vCPUs (Intel Xeon).", "Together these used 14 vCPU-hours."]}}